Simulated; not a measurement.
{"formula": "Ag2GeSiTe4", "space_group": "Fmm2", "property": "spin–orbit splittings at the band edges", "method": {"name": "r²SCAN with spin–orbit coupling", "program": "dft", "known_error": "In our tests on 11 semiconductors with no atom heavier than tellurium, r²SCAN's split-off energies were typically 5% under the measured ones (in Carrier and Wei, arXiv:cond-mat/0403409), while its gaps are usually too narrow, and its spin splittings have had only one test against measurement (Sakano et al., arXiv:1205.3005)."}, "notes": ["The bands, and so the gap, were made self-consistent with spin–orbit coupling, with no atom moved.", "Coordinates of k are in the reciprocal axes of the conventional cell.", "The remaining notes are on the crystal's structure and ground state.", "The ground state's two gaps alone don't show whether spin–orbit coupling has inverted the bands.", "r²SCAN+rVV10 puts Cu's and Ag's filled d levels too high, so such a compound's gap is typically 0.6 to 1.1 eV too narrow, and can close."], "caution": "Some of these results are doubtful; see the notes after them.", "structure": {"cell": {"a": 8.201, "b": 9.843, "c": 11.857}, "sites": [["Ag", "8b", 0.25, 0.25, 0], ["Ge", "4a", 0, 0, 0.2319], ["Si", "4a", 0, 0, 0.7604], ["Te", "8c", 0, 0.2222, 0.6589], ["Te", "8d", 0.2497, 0, 0.8922]], "relaxed_in": "r²SCAN+rVV10", "starting_structure": "a calculated one from the Alexandria database"}, "values": {"r²SCAN_gap_without_the_coupling_eV": 0.17, "r²SCAN_gap_with_the_coupling_eV": 0.1, "valence_top_at": "near k = (0.02, 0.01, 0.02)", "conduction_bottom_at": "near k = (1, 0.02, 0)", "valence_spin_splitting_meV": 13, "valence_spin_splitting_coefficient_α_eV_Å": 0.55, "conduction_spin_splitting_meV": 11, "conduction_spin_splitting_coefficient_α_eV_Å": 0.42}, "ground_state": {"method": "r²SCAN+rVV10", "program": "dft", "energy_above_hull_meV_per_atom": 72, "magnetic_order": "none"}, "notes_on_the_results": {"notes": ["In so narrow a gap the coupling may have inverted the bands, which this calculation doesn't check.", "r²SCAN's gap with the coupling, 0.10 eV, is well under HSE06's with spin–orbit coupling, 0.42, which can make the spin splittings many times too large.", "Without the coupling, the valence edge at Γ has three levels within 1.00 eV. With it, the second pair of levels there lies 720 meV lower than the first, and the third 1.22 eV lower. The closest fit to one threefold level has a split-off energy of 543 meV. That doesn't count as a value, since levels so far apart may be unrelated, and fit by chance.", "Without the coupling, the conduction edge isn't a threefold level that lies clear of the other bands, so it gets no split-off energy.", "Spins at the valence edge: the band's two branches lie 13 meV apart. The edge lies 0.015 Å⁻¹ from Γ, where time reversal makes them meet, and 2.1 meV higher than the band there. Near Γ they part by 2αk, with a linear coefficient α of 0.55 eV Å along [1 0 0] and next to nothing across it. The spins keep mostly to one axis, along [0 1 0]. Their component along it makes up 100% of their squared length, with each direction of k weighted by its splitting squared. Rashba's pattern makes up 53% of the spins' squared length, with the same weights.", "Spins at the conduction edge: the band's two branches lie 11 meV apart. The edge lies 0.013 Å⁻¹ from the zone-boundary point k = (1, 0, 0), where time reversal makes them meet, and 2.7 meV lower than the band there. Near that point they part by 2αk, with a linear coefficient α of 0.42 eV Å along [0 1 0], 0.36 along [1 0 0], and next to nothing at right angles to both. The spins circle round the point at right angles to k, in Rashba's pattern. Their component along any one axis makes up at most 57% of their squared length, with each direction of k weighted by its splitting squared. Rashba's pattern makes up 99% of the spins' squared length, with the same weights."]}, "run_times": {"this_property": ["r²SCAN single point, 2 runs (8 atoms): 9 s (36 k-points) and 26 s (192 k-points) on 4 vCPUs (AMD EPYC).", "r²SCAN single point with band energies (8 atoms, 96 k-points, bands at 115 k-points): 17 s on 16 vCPUs (AMD EPYC).", "r²SCAN single point with band energies (8 atoms, 96 k-points, bands at 42 k-points): 26 s on 4 vCPUs (AMD EPYC).", "r²SCAN+SOC single point with band energies (8 atoms, 75 k-points, with a search for the band edges over many further k-points): 1.8 min on 16 vCPUs (Intel Xeon).", "Together these used 37 vCPU-minutes."]}}